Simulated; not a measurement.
{"formula": "Mg2TaVO6", "space_group": "R3", "property": "altermagnetism and spin splitting", "method": {"name": "r²SCAN+U (U = 1 eV on V)", "program": "dft", "known_error": "Its classing of a given order agreed with a second analysis for all 137 antiferromagnets in our tests, so it is as sure as the calculated order and structure."}, "notes": ["These values belong to the calculated collinear order, which may well not be the real one, and another order would have others.", "The values leave out spin–orbit coupling.", "The remaining notes are on the crystal's structure and ground state.", "In our tests on oxides, the gap in r²SCAN with a U missed measured ones by 0.5 eV on average, and was about as often too wide as too narrow.", "r²SCAN+U can choose the wrong magnetic order, or give one to a crystal that really has none."], "values": {"is_altermagnet": false, "largest_spin_moment_within_a_sphere_μB": 1.52}, "structure": {"cell": {"a": 5.14, "c": 13.871}, "sites": [["Mg", "3a", 0, 0, 0], ["Mg", "3a", 0, 0, 0.4962], ["Ta", "3a", 0, 0, 0.207], ["V", "3a", 0, 0, 0.7078], ["O", "9b", 0.0398, 0.3482, 0.2744], ["O", "9b", 0.0426, 0.6855, 0.776]], "relaxed_in": "r²SCAN+U (U = 1 eV on V)", "starting_structure": "a calculated one from the Alexandria database"}, "ground_state": {"method": "r²SCAN+U", "program": "dft", "energy_above_hull_meV_per_atom": 32, "magnetic_order": "antiferromagnetic"}, "notes_on_the_results": {"notes": ["In the calculated order, spins are opposed in 2/3 of the V–V pairs at 5.14 Å and in 1/3 at 5.49 Å. The real crystal's pattern can be another.", "It isn't an altermagnet, since a translation takes one spin's atoms to the other's, which makes the two spins' bands the same at every k-point. None of the orders that were searched is one."]}}